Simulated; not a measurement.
{"formula": "La3NiGaS7", "space_group": "P6_3", "property": "phonon spectrum", "method": {"name": "harmonic phonons by finite displacements in r²SCAN", "program": "The DFT code for the forces and phonopy 4.13 for the interpolation, with our own scripts for the force constants and sums", "known_error": "In our tests of r²SCAN on magnetic insulators, mostly with a U, the highest optical frequency at Γ, without any longitudinal shift, was typically 1% from the measured one and at worst 35% (17 crystals), and the entropy, which lacks the spins' part, up to 22% too low (4)."}, "notes": ["The force constants are from frozen waves at 4 distinct wavevectors, on a superlattice that is at least 12 Å across.", "The LO–TO splitting is from Born charges and ε∞ found by perturbation theory with PBEsol+U, on the crystal as relaxed in PBEsol+U, with a U of 6.2 eV on Ni, so the longitudinal modes and the highest frequency are less sure than the rest.", "The optical frequencies at Γ are without the shift of the longitudinal modes.", "The sums over the modes are given whether or not the crystal survives to each temperature, and leave out anharmonicity, thermal expansion and the spins' part.", "An instability between the calculated wavevectors could be missed, as could a weak one to a uniform strain.", "The Debye temperature is that of a Debye spectrum with the same mean frequency, and can lie far from the usual one, which rests on the sound waves.", "The dispersion's lines are in the reciprocal axes of the conventional cell, and run from Γ up to the wave that doubles the primitive cell. A point with * is interpolated, which is least sure for the lowest branches, and can make a real mode imaginary. At ζ = 0 the longitudinal modes have their shift for that direction.", "The remaining notes are on the crystal's structure and ground state.", "r²SCAN can choose the wrong magnetic order, or give one to a crystal that really has none."], "caution": "The crystal's structure or ground state is in some doubt; see the notes after the results.", "values": {"has_imaginary_modes": false, "highest_frequency_cm-1": 386, "optical_frequencies_at_gamma_cm-1": [49, 72, 72, 73, 73, 78, 80, 82, 82, 86, 99, 99, 102, 102, 109, 109, 120, 120, 128, 128, 135, 135, 135, 138, 151, 159, 168, 169, 169, 171, 173, 173, 177, 188, 190, 190, 196, 196, 205, 205, 214, 214, 220, 220, 222, 222, 225, 227, 233, 246, 246, 247, 256, 256, 257, 265, 271, 288, 288, 292, 292, 334, 334, 342, 343, 346, 346, 375, 376], "highest_longitudinal_frequency_at_gamma_cm-1": 386, "frequencies_at_zone_boundary_cm-1": {"M": [40, 43, 47, 49, 67, 70, 72, 73, 79, 81, 85, 86, 91, 92, 94, 97, 100, 104, 113, 117, 121, 125, 130, 135, 137, 143, 147, 149, 154, 159, 163, 167, 173, 174, 179, 183, 183, 188, 194, 194, 203, 205, 210, 212, 215, 218, 219, 220, 225, 228, 231, 238, 239, 248, 249, 256, 257, 264, 269, 287, 291, 292, 292, 300, 334, 341, 342, 345, 349, 352, 375, 376], "L": [51, 51, 57, 57, 67, 67, 70, 70, 81, 81, 85, 85, 92, 92, 105, 105, 113, 113, 118, 118, 121, 121, 124, 124, 128, 128, 134, 134, 162, 162, 178, 178, 181, 181, 184, 184, 190, 190, 196, 196, 198, 198, 199, 199, 208, 208, 222, 222, 224, 224, 241, 241, 247, 247, 251, 251, 254, 254, 270, 270, 291, 291, 296, 296, 338, 338, 340, 340, 344, 344, 382, 382], "A": [51, 51, 53, 53, 67, 67, 68, 68, 70, 70, 92, 92, 100, 100, 101, 101, 110, 110, 116, 116, 118, 118, 126, 126, 128, 128, 133, 133, 168, 168, 177, 177, 178, 178, 181, 181, 193, 193, 196, 196, 198, 198, 198, 198, 211, 211, 222, 222, 224, 224, 246, 246, 246, 246, 250, 250, 255, 255, 269, 269, 289, 289, 295, 295, 337, 337, 340, 340, 342, 342, 383, 383]}, "dispersion_cm-1": {"(ζ, 0, 0)": {"ζ = 0": [0, 0, 0, 49, 72, 72, 73, 73, 78, 80, 82, 82, 86, 99, 100, 102, 102, 109, 110, 120, 120, 128, 135, 135, 135, 137, 138, 151, 159, 169, 169, 170, 171, 173, 173, 177, 188, 190, 190, 196, 201, 205, 214, 214, 217, 220, 222, 222, 225, 227, 227, 233, 246, 246, 247, 256, 257, 265, 271, 283, 288, 288, 292, 302, 334, 342, 343, 346, 346, 350, 375, 376], "ζ = 1/4*": [25, 26, 40, 53, 65, 69, 72, 73, 77, 80, 81, 85, 88, 96, 99, 100, 101, 108, 110, 119, 120, 128, 130, 134, 137, 138, 142, 152, 156, 164, 165, 168, 172, 174, 175, 179, 186, 189, 192, 196, 202, 205, 212, 213, 216, 218, 220, 222, 224, 227, 230, 234, 243, 248, 248, 256, 257, 265, 270, 285, 289, 290, 292, 301, 334, 342, 342, 345, 348, 351, 375, 376], "ζ = 1/2": [40, 43, 47, 49, 67, 70, 72, 73, 79, 81, 85, 86, 91, 92, 94, 97, 100, 104, 113, 117, 121, 125, 130, 135, 137, 143, 147, 149, 154, 159, 163, 167, 173, 174, 179, 183, 183, 188, 194, 194, 203, 205, 210, 212, 215, 218, 219, 220, 225, 228, 231, 238, 239, 248, 249, 256, 257, 264, 269, 287, 291, 292, 292, 300, 334, 341, 342, 345, 349, 352, 375, 376]}, "(ζ, ζ, 0)": {"ζ = 0": [0, 0, 0, 49, 72, 72, 73, 73, 78, 80, 82, 82, 86, 99, 100, 102, 102, 109, 110, 120, 120, 128, 135, 135, 135, 137, 138, 151, 159, 169, 169, 170, 171, 173, 173, 177, 188, 190, 190, 196, 201, 205, 214, 214, 217, 220, 222, 222, 225, 227, 227, 233, 246, 246, 247, 256, 257, 265, 271, 283, 288, 288, 292, 302, 334, 342, 343, 346, 346, 350, 375, 376], "ζ = 1/3*": [41, 51, 53, 53, 60, 60, 75, 75, 75, 83, 83, 88, 90, 97, 97, 97, 100, 104, 104, 118, 121, 121, 134, 134, 140, 140, 144, 151, 151, 158, 163, 169, 169, 178, 178, 183, 183, 186, 195, 195, 202, 208, 208, 212, 216, 216, 219, 223, 223, 225, 231, 240, 240, 247, 253, 253, 256, 264, 267, 288, 291, 291, 296, 296, 334, 341, 341, 349, 349, 349, 376, 376], "ζ = 1/2": [40, 43, 47, 49, 67, 70, 72, 73, 79, 81, 85, 86, 91, 92, 94, 97, 100, 104, 113, 117, 121, 125, 130, 135, 137, 143, 147, 149, 154, 159, 163, 167, 173, 174, 179, 183, 183, 188, 194, 194, 203, 205, 210, 212, 215, 218, 219, 220, 225, 228, 231, 238, 239, 248, 249, 256, 257, 264, 269, 287, 291, 292, 292, 300, 334, 341, 342, 345, 349, 352, 375, 376]}, "(0, 0, ζ)": {"ζ = 0": [0, 0, 0, 50, 72, 72, 73, 73, 80, 81, 82, 82, 86, 99, 99, 102, 102, 109, 109, 120, 120, 128, 128, 135, 135, 135, 142, 151, 169, 169, 169, 169, 173, 173, 177, 185, 190, 190, 196, 196, 200, 205, 205, 214, 214, 220, 220, 222, 222, 225, 231, 246, 246, 247, 252, 256, 256, 257, 271, 278, 288, 288, 292, 292, 334, 334, 342, 343, 346, 346, 376, 386], "ζ = 1/4*": [35, 36, 57, 57, 58, 63, 65, 68, 78, 79, 82, 85, 97, 98, 100, 101, 102, 109, 115, 119, 121, 127, 127, 129, 133, 133, 135, 149, 164, 164, 169, 175, 176, 177, 178, 185, 190, 194, 194, 197, 202, 205, 205, 205, 207, 214, 214, 219, 227, 228, 236, 245, 247, 250, 251, 253, 255, 256, 270, 273, 287, 291, 292, 293, 333, 337, 342, 343, 343, 344, 379, 385], "ζ = 1/2": [51, 51, 53, 53, 67, 67, 68, 68, 70, 70, 92, 92, 100, 100, 101, 101, 110, 110, 116, 116, 118, 118, 126, 126, 128, 128, 133, 133, 168, 168, 177, 177, 178, 178, 181, 181, 193, 193, 196, 196, 198, 198, 198, 198, 211, 211, 222, 222, 224, 224, 246, 246, 246, 246, 250, 250, 255, 255, 269, 269, 289, 289, 295, 295, 337, 337, 340, 340, 342, 342, 383, 383]}}, "density_of_states": {"bin_width_cm-1": 20, "percent_of_modes": [0, 1, 5, 7, 8, 7, 9, 3, 7, 10, 8, 6, 8, 3, 6, 0, 3, 6, 1, 1]}, "mean_frequency_cm-1": 187, "mean_frequency_by_element_cm-1": {"La": 106, "Ni": 141, "Ga": 187, "S": 228}, "debye_temperature_of_the_mean_frequency_K": 359, "widest_gap_cm-1": 31, "branch_groups": [{"branches": 64, "range_cm-1": [0, 302], "kinetic_energy_percent": {"S": 56, "La": 28}}, {"branches": 6, "range_cm-1": [333, 352], "kinetic_energy_percent": {"S": 81, "Ga": 18}}, {"branches": 2, "range_cm-1": [375, 386], "kinetic_energy_percent": {"S": 76, "Ga": 23}}], "zero_point_energy_meV_per_atom": 34.8, "vibrational_free_energy_meV_per_atom": {"50 K": 34, "100 K": 31, "200 K": 13, "298 K": -15, "600 K": -144, "1000 K": -374}, "vibrational_entropy_J_per_K_mol_atoms": {"50 K": 3.4, "100 K": 10.5, "200 K": 23.1, "298 K": 31.9, "600 K": 48.6, "1000 K": 61.2}, "isochoric_heat_capacity_J_per_K_mol_atoms": {"50 K": 6.5, "100 K": 14.5, "200 K": 21.1, "298 K": 23.0, "600 K": 24.4, "1000 K": 24.8}, "isochoric_specific_heat_at_298_K_J_per_g_K": 0.359, "mean_on_site_force_constant_N_per_m": {"La": 115, "Ni": 76, "Ga": 192, "S": 109}, "rms_displacement_along_one_axis_at_298_K_Å": {"La": 0.094, "Ni": 0.098, "Ga": 0.094, "S": 0.096}, "rms_displacement_along_one_axis_at_0_K_Å": {"La": 0.038, "Ni": 0.048, "Ga": 0.043, "S": 0.053}, "rms_displacement_by_axis_at_298_K_Å": {"La": {"c": 0.103, "perpendicular to c": 0.09}, "Ni": {"c": 0.102, "perpendicular to c": 0.096}, "Ga": {"c": 0.082, "perpendicular to c": 0.099}, "S": {"c": 0.098, "perpendicular to c": 0.095}}}, "structure": {"cell": {"a": 10.135, "c": 6.134}, "sites": [["La", "6c", 0.146, 0.3736, 0], ["Ni", "2a", 0, 0, 0.3056], ["Ga", "2b", "1/3", "2/3", 0.4215], ["S", "2b", "1/3", "2/3", 0.7862], ["S", "6c", 0.0889, 0.2229, 0.5646], ["S", "6c", 0.0966, 0.5763, 0.2766]], "relaxed_in": "r²SCAN", "starting_structure": "a guess, made by putting other elements into a known structure and scaling its cell"}, "ground_state": {"method": "r²SCAN", "program": "dft", "energy_above_hull_meV_per_atom": 0, "magnetic_order": "antiferromagnetic"}, "notes_on_the_results": {"notes": ["The zone's boundary is listed only where a wave doubles the cell. The softest mode there has 72% of its kinetic energy on La and 20% on S, and moves the atoms mostly perpendicular to c. La moves furthest.", "The forces are those of its calculated antiferromagnetic order at 0 K.", "The remaining notes are on the crystal's structure and ground state.", "Without a U, the gap in r²SCAN of a compound with moments on an open d shell can be several times too narrow."]}, "run_times": {"this_property": ["r²SCAN single point, 109 runs (spin-polarised): from 38 s (24 atoms, 72 k-points) to 3.5 min (48 atoms, 36 k-points) on 16 vCPUs (AMD EPYC), summing to 3.9 h.", "PBEsol+U single point (24 atoms, 36 k-points, spin-polarised): 45 s on 4 vCPUs (AMD EPYC).", "PBEsol+U single point (24 atoms, 112 k-points, spin-polarised): 26 s on 16 vCPUs (AMD EPYC).", "PBEsol+U relaxation (24 atoms, 36 k-points, spin-polarised, 6 steps): 30 s on 16 vCPUs (AMD EPYC).", "PBEsol+U single point with band energies, 2 runs (24 atoms, 112 k-points, spin-polarised): 46 s (bands at 35 k-points) and 50 s (bands at 33 k-points) on 16 vCPUs (AMD EPYC).", "PBEsol+U DFPT permittivity and Born charges with their ground state (24 atoms, 45 k-points, further k-points of its own for the field's response, spin-polarised): 2.9 min on 16 vCPUs (AMD EPYC).", "phonopy, phonon spectrum and thermal properties from given force constants (24 atoms): 5 s on 4 vCPUs (AMD EPYC).", "phonopy, phonon density of states from given force constants (24 atoms): 3 s on 4 vCPUs (AMD EPYC).", "phonopy, phonon dispersion from given force constants (24 atoms): 2 s on 4 vCPUs (AMD EPYC).", "Together these used 64 vCPU-hours."]}}